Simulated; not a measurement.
{"formula": "Bi6TeO12", "space_group": "R-3", "property": "refractive index and optical absorption", "method": {"name": "r²SCAN by independent particles, moved to HSE06's gap, without excitons, local fields, phonons or spin–orbit coupling", "program": "dft", "known_error": "In our tests on 54 crystals with direct gaps over 1.2 eV, it missed the refractive index measured below the gap by 3% on average, while Abbe numbers were about a quarter too high, and absorption near the edge was often only half the measured."}, "notes": ["Local fields would lower the index and the absorption most for light polarised perpendicular to its chains. If p, d or f levels of Bi and Te form a band edge, spin–orbit coupling mixes them, which can brighten a weak or forbidden transition, though not one that parity forbids, and can shrink the spread between polarisations.", "The onsets share the error of HSE06's gap. In our tests on 56 compounds of Tl, Pb or Bi, HSE06 without spin–orbit coupling missed the measured gap by 0.5 eV on average, and was usually too wide.", "Coordinates of k are in the reciprocal axes of the conventional cell.", "The remaining notes are on the crystal's structure and ground state.", "With spin–orbit coupling a gap in r²SCAN is usually too narrow, so it needn't be nearer the real one than the gap without."], "caution": "Some of these results are doubtful; see the notes after them.", "values": {"refractive_index_at_long_wavelengths": 2.29, "electronic_permittivity": 5.25, "refractive_index_at_589_nm": 2.39, "refractive_index_at_589_nm_by_polarisation": {"across c": 2.36, "along c": 2.45}, "birefringence_at_long_wavelengths": 0.076, "birefringence_at_589_nm": 0.089, "abbe_number": 18, "onset_of_direct_absorption_at_1_per_μm_eV": 3.8, "onset_above_band_gap_eV": 0.21, "onset_of_direct_absorption_at_10_per_μm_eV": 3.97, "direct_absorption_at_589_nm_per_μm": 0, "efficiency_of_an_ideal_solar_cell_0.5_μm_thick_by_direct_absorption_percent": 0.2}, "structure": {"cell": {"a": 10.501, "c": 9.341}, "sites": [["Bi", "18f", 0.0459, 0.236, 0.6573], ["Te", "3a", 0, 0, 0], ["O", "18f", 0.0413, 0.1704, 0.8846], ["O", "18f", 0.0386, 0.1999, 0.3895]], "relaxed_in": "r²SCAN", "starting_structure": "a calculated one from the Open Quantum Materials Database"}, "ground_state": {"method": "r²SCAN", "program": "dft", "energy_above_hull_meV_per_atom": 12, "magnetic_order": "none"}, "notes_on_the_results": {"notes": ["Every transition is moved up by 0.71 eV, which makes the least direct gap 3.79 eV, as in HSE06. The band gap in HSE06 is 3.59 eV, and without phonons nothing is absorbed between the two.", "The transition across r²SCAN's least direct gap, at the zone-boundary point k = (0, 1, 0.5), is weak: its Kane energy 2|p|²/m is 0.93 eV, as a mean over polarisations (1.4 across c and 0.00 along c). That is summed over the 2 transitions within about 0.03 eV of the lowest. The first transition at that point whose mean Kane energy is 1 eV or more lies 0.73 eV higher.", "Some polarisation reaches 1 per μm at 3.79 eV, and at 3.97 eV all of them do, a spread of 0.18 eV. By axis, it is first reached at 3.79 eV across c and 3.97 eV along c.", "Up to 11 eV, the mean ε₂, smoothed, has peaks of 6.9 at 5.4 eV, 6.2 at 6.1 eV, 7.3 at 7.2 eV and 6.4 at 8.4 eV.", "Spin–orbit coupling, which is left out, narrows the least direct gap by 0.18 eV, and may move the onsets by as much.", "The remaining notes are on the crystal's structure and ground state.", "Without spin–orbit coupling, a wide gap in r²SCAN of an oxide of Bi is typically within about 10% of the measured edge of absorption."]}, "run_times": {"this_property": ["HSE06 single point with band energies (19 atoms, 54 k-points, bands at 3 k-points): 2.9 min on 16 vCPUs (Intel Xeon).", "r²SCAN single point with independent-particle optics, 2 runs (19 atoms, 4×4×4 k-mesh): 31 s (1 k-point for the optics, 32 empty bands) and 4.1 min (62 empty bands) on 4 vCPUs.", "Together these used 64 vCPU-minutes."]}}